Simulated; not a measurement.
{"what": "Modifying a surface, as before an etch: added H, on bare CoSi₂(111), ending in a Si–Co–Si trilayer", "coverage": "9 H atoms in the cell, which is 8.2 per nm², or 1 for each (1×1) cell of the unreconstructed face", "series": "The coverage changes, through 1, 4, 9, 14, 18 and 27 in the cell.", "method": "Plane-wave PAW DFT in our DFT code, with a smooth cutoff centred on 570 eV, a shifted 3×3 mesh, a dipole correction, and Gaussian smearing of 0.2 eV, extrapolated to zero. Slabs and gases were relaxed in r²SCAN+rVV10. RPBE and rev-vdW-DF2 are single points on the r²SCAN+rVV10 structures and lattice, and of those only rev-vdW-DF2 has dispersion. The cell keeps the untreated lattice, so a modified layer can be strained. Energies have no zero-point, thermal or spin–orbit terms, and none is a barrier. Each slab's energy had a search for lower electronic states, spin-polarised ones included. Each gas is the lowest of a few shapes, in each functional's own lowest spin, which needn't be the measured ground state.", "starting_surface": "Co₂₇Si₅₄, over 109.8 Å². The slab was cut from the bulk crystal, with 3 Si–Co–Si trilayers. The lowest is held at the bulk's places.", "search": "Basin hopping with short anneals, on the learned potentials PET-MAD-XS and PET-MAD-S (1.6), which have no spin, tried 16,806 structures, with the added atoms on the surface, in its bonds and beneath it. The lowest structures with other added elements were also tried here, first on a learned potential. The surface's own atoms could move, but none was added or lost. A structure didn't count if a molecule had come off (but for a hydride that hydrogen bonds hold), if two like added atoms had bonded, if one lay among the held atoms, or if it stood over 6 Å above the starting top. DFT calculated 16 of them and relaxed 7, with PET-MAD-S choosing the optimiser's steps. DFT ranked them without spin, apart from the few that had a search for lower states. The lowest in this cell needn't be the real surface's form, nor one that it can reach.", "known_errors": "This surface's values haven't been checked against measurements. On elemental metals, r²SCAN+rVV10 overbound 14 measured adatoms by a mean 12% of their bonds (0.41 eV), and RPBE erred by 5%. Against nine measured enthalpies of reactions among main-group gases, the bare electronic energies were off by a mean 2% (0.16 eV) in r²SCAN+rVV10, 8% in RPBE, 5% in rev-vdW-DF2 and 2% in HSE06. Against four of tungsten's fluorides, which also lack spin–orbit coupling, r²SCAN+rVV10 overbound by a mean 7% (0.9 eV). Removal energies haven't been checked against measurements, and aren't etch rates. They can jump by several eV between coverages, with how well the hole heals. Of about 1,600 whose remaining atoms another calculation also reached, a fifth were over 10% lower with the rest in its lowest known form. RPBE's removal energies can be far below the others'. In one test each on Si, TiN and HfO₂, relaxing the slabs in RPBE at its own volume raised them by 1, 5 and 19% (up to 0.65 eV), which closed under a fifth of that difference. A second search, twice as hard and from another seed, ended over 0.05 eV a cell above or below the first in 3 of 78 plain overlayers, and in 33 of 76 rebuilt layers. Those 33 differed by a median 3% of the mean reaction energy (0.04 eV), and four by over 10%. On the same structures and one k-point, VASP differed from our DFT code by a mean 0.7% in both 173 reaction energies (0.01 eV) and 100 removal energies (0.03 eV). ", "lowest_structure_in_r²SCAN+rVV10": "The added atoms lie on the surface, and break none of its back bonds.", "reaction_energies_eV (negative is downhill)": [{"reaction": "1/2 H₂(g) → H(surface)", "mean_from_the_starting_surface": {"r²SCAN+rVV10": -0.56, "RPBE": -0.28, "rev-vdW-DF2": -0.38}, "methods_on_its_sign": "they agree", "mean_from_4_to_9_in_the_cell": {"r²SCAN+rVV10": -0.48, "RPBE": -0.19, "rev-vdW-DF2": -0.29}}, {"reaction": "H(g) → H(surface)", "mean_from_the_starting_surface": {"r²SCAN+rVV10": -2.89, "RPBE": -2.57, "rev-vdW-DF2": -2.81}, "methods_on_its_sign": "they agree"}], "taking_off_an_atom": {"about": "The energy to take one atom of the surface into the gas, alone or with ligands from within 5 Å. PET-MAD-S ranked up to 12 unlike atoms that have enough within that reach, mostly with only their own and the nearest others, and DFT relaxed what the easiest of those left behind. That had no further search, so each value is an upper bound on its reaction's energy in this cell. A lone atom was taken from a modified site. Bonds and moves are net changes, since a like atom can drop into the hole. Only these products were tried.", "from_this_surface": [{"leaves_as": "Co(g)", "its_unpaired_electrons_in_r²SCAN+rVV10": 3, "energy_eV": {"r²SCAN+rVV10": 6.92, "RPBE": 6.27, "rev-vdW-DF2": 7.15}, "methods_on_the_sign": "they agree", "bonds_cut": {"Co–Si": 7, "Co–H": 1}, "atoms_tried": 4, "largest_move_of_the_rest_Å": 0.74}, {"leaves_as": "SiH₄(g)", "its_unpaired_electrons_in_r²SCAN+rVV10": 0, "energy_eV": {"r²SCAN+rVV10": 3.89, "RPBE": 2.18, "rev-vdW-DF2": 3.02}, "methods_on_the_sign": "they agree", "bonds_cut": {"Si–Si": 1, "Co–Si": 3, "Co–H": 4, "Si–H": 1}, "its_ligands": "It had 3 of its 4 ligands, and took 1 from other atoms.", "atoms_tried": 12, "largest_move_of_the_rest_Å": 0.17}], "from_the_starting_surface": [{"leaves_as": "Co(g)", "its_unpaired_electrons_in_r²SCAN+rVV10": 3, "energy_eV": {"r²SCAN+rVV10": 6.18, "RPBE": 5.77, "rev-vdW-DF2": 6.63}, "methods_on_the_sign": "they agree", "bonds_cut": {"Co–Si": 7}, "atoms_tried": 1, "largest_move_of_the_rest_Å": 0.15}]}, "the_modified_layer": {"about": "All in r²SCAN+rVV10, as means over each group. For the surface's own atoms, two numbers are the values before and after the modification. Bonds are judged by distance. A back bond joins two of the starting surface's atoms, other than H and terminal groups, and counts as broken once it's 25% longer or another atom has gone into it. ICOHP (more negative for a stronger covalent bond, and not a bond energy) and the bond order ICOBI come from our DFT code's own, still provisional projection, and compare only between bonds of the same elements. Bader's charges are left out where their basins are in doubt. Löwdin's depend on the projection, and show only trends.", "added_atoms": [{"atoms": "9 H, bonded to 1 Co and 1 Si", "height_over_those_Å": 1.18, "Bader_charge_e": -0.45, "Löwdin_charge_e": -0.09, "H–Co": {"length_Å": 1.581, "ICOHP_eV": -1.68, "ICOBI": 0.24}, "H–Si": {"length_Å": 1.716, "ICOHP_eV": -3.64, "ICOBI": 0.47}}], "lowest_and_highest_added_atom_over_the_starting_top_Å": [0.83, 0.88], "mean_distance_to_the_nearest_like_added_atom_Å": {"H": 2.74}, "the_surface's_atoms": [{"atoms": "9 Co, bonded to 1 H of the added atoms", "rise_Å": 0.12, "Bader_charge_e": [-1.02, -0.91], "change_of_Löwdin_charge_e": 0.03, "back_bonds_an_atom": {"before": 7.0, "kept": 7.0}, "kept_back_bonds": {"to": "Si", "length_Å": [2.287, 2.307], "ICOHP_eV": [-2.06, -1.88], "ICOBI": [0.352, 0.325]}}, {"atoms": "3 Si, bonded to 1 H of the added atoms", "rise_Å": -0.09, "Bader_charge_e": [0.41, 0.88], "change_of_Löwdin_charge_e": 0.11, "back_bonds_an_atom": {"before": 3.0, "kept": 3.0}, "kept_back_bonds": {"to": "Co", "length_Å": [2.264, 2.216], "ICOHP_eV": [-2.43, -2.35], "ICOBI": [0.438, 0.412]}}, {"atoms": "2 Si, bonded to 3 H of the added atoms", "rise_Å": -0.1, "Bader_charge_e": [0.41, 1.59], "change_of_Löwdin_charge_e": 0.29, "back_bonds_an_atom": {"before": 3.0, "kept": 3.0, "new": {"Si": 0.5}}, "kept_back_bonds": {"to": "Co", "length_Å": [2.264, 2.204], "ICOHP_eV": [-2.43, -1.95], "ICOBI": [0.439, 0.286]}}], "broken_back_bonds_in_the_cell": 0}, "levels_eV": {"work_function_before_and_after": {"r²SCAN+rVV10": [5.33, 4.33], "RPBE": [5.05, 4.14], "rev-vdW-DF2": [5.3, 4.41]}, "its_change": {"r²SCAN+rVV10": -1.01, "RPBE": -0.91, "rev-vdW-DF2": -0.89}}, "other_structures": {"others_that_r²SCAN+rVV10_relaxed_to_within_0.01_to_0.2_eV_a_cell": 4, "some_with_other_sites_or_bonds (which needn't be the next lowest)": [{"r²SCAN+rVV10_energy_above_this_one_eV_a_cell": 0.92, "added_atoms": "9 H bonded to 1 Co and 1 Si. Broken bonds of the surface's own: 1."}]}, "structure": {"about": "Relaxed in r²SCAN+rVV10, in Cartesian Å, and without its 36 deepest atoms.", "cell": [[11.259, 0.0, 0.0], [-5.629, 9.75, 0.0], [0.0, 0.0, 27.0]], "added": ["H -0.64 6.09 10.47", "H -2.55 9.37 10.46", "H 1.21 2.89 10.46", "H -3.74 7.24 10.45", "H 3.72 7.25 10.45", "H -5.01 9.38 10.45", "H 6.27 2.87 10.42", "H 7.52 0.74 10.42", "H 8.75 2.89 10.42"], "others": ["Si 1.90 5.42 9.53", "Si 0.02 8.67 9.52", "Si 3.76 2.18 9.52", "Si 5.62 5.40 9.51", "Si -1.88 5.40 9.50", "Si -3.76 8.67 9.50", "Si -0.02 2.17 9.49", "Si 3.74 8.68 9.49", "Si 7.51 2.17 9.47", "Co -1.88 9.75 9.08", "Co 0.01 6.50 9.08", "Co -3.75 6.50 9.06", "Co 1.88 3.25 9.06", "Co 11.26 0.00 9.05", "Co 3.76 6.50 9.05", "Co 5.64 3.24 9.02", "Co 7.51 0.01 9.02", "Co 9.37 3.25 9.01", "Si 3.75 4.33 8.14", "Si 1.87 7.59 8.13", "Si -0.02 4.33 8.12", "Si -1.86 7.57 8.12", "Si 1.87 1.10 8.11", "Si 5.60 1.07 8.11", "Si 5.62 7.58 8.11", "Si 7.49 4.35 8.09", "Si 9.39 1.08 8.08", "Si 0.00 6.50 6.63", "Si 1.88 3.25 6.63", "Si 3.75 6.50 6.63", "Si -1.88 9.75 6.62", "Si -3.75 6.50 6.62", "Si -5.62 9.75 6.62", "Si 5.63 3.25 6.62", "Si 1.87 9.75 6.61", "Si -1.88 3.25 6.61", "Co 3.75 4.33 5.88", "Co -1.87 7.58 5.87", "Co 1.88 7.58 5.87", "Co 0.00 4.33 5.87", "Co 1.88 1.08 5.87", "Co 5.63 7.58 5.87", "Co 5.62 1.08 5.86", "Co 7.51 4.34 5.86", "Co 9.39 1.08 5.85"]}, "run_times": ["r²SCAN+rVV10 relaxation of the starting surface in our DFT code, with other functionals' single points (81 atoms): 1,165 s on 16 vCPUs (AMD EPYC).", "r²SCAN+rVV10 relaxations of a gas in our DFT code, with other functionals' single points, 4 runs (1 to 5 atoms): 29 to 666 s each on 8 vCPUs (AMD EPYC).", "relaxations with the treatment undone, on the learned potential PET-MAD-S (1.6): 31 s on 32 vCPUs (AMD EPYC).", "r²SCAN+rVV10 relaxations of the surfaces that products leave behind, in our DFT code, with other functionals' single points, 2 runs (80 to 89 atoms): 651 to 2,140 s each on 32 vCPUs (AMD EPYC, Intel Xeon).", "basin hopping on the learned potentials PET-MAD-XS and PET-MAD-S (1.6), 2 runs (90 atoms): 2,000 to 2,430 s each on 16 vCPUs (AMD EPYC).", "r²SCAN+rVV10 relaxations of a coverage's candidates in our DFT code, with other functionals' single points (90 atoms): 2,669 s on 32 vCPUs (AMD EPYC).", "relaxations with a learned potential, and not DFT (90 atoms): 1 s on one shared H100."]}